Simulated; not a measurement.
{"formula": "Pt2NiAl", "space_group": "Cmmm", "property": "Bader charges", "method": {"name": "r²SCAN, with Bader's analysis of the density", "program": "our DFT code", "known_error": "In our tests on over 100 crystals, our DFT code's and VASP's mean charges of an element differed by 0.01 e in the median, and by about 0.3 e at most, in perchlorates, where our DFT code's match a calculation with all the electrons."}, "notes": ["A Bader charge is not an oxidation state: in a salt it's usually smaller, and in an alloy it also counts how the atoms share the space.", "Our own script averages the atoms' charges, and gives any maximum of the density on a bond between two like atoms of a non-metal or metalloid to those atoms.", "Electrons between the atoms, as in an electride, count as an atom's unless the density has a maximum there.", "The values leave out spin–orbit coupling.", "The remaining notes are on the crystal's structure and ground state.", "r²SCAN can give a metal moments that are too large, or that the real one lacks, and can choose the wrong order."], "caution": "The crystal's structure or ground state is in some doubt; see the notes after the results.", "values": {"mean_charges_e": {"Pt": -1.24, "Ni": 0.32, "Al": 2.16}, "mean_basin_volumes_Å3": {"Pt": 19.6, "Ni": 10.3, "Al": 4.8}}, "structure": {"cell": {"a": 5.519, "b": 6.965, "c": 2.826}, "sites": [["Pt", "4e", 0.25, 0.25, 0], ["Ni", "2c", 0.5, 0, 0.5], ["Al", "2d", 0, 0, 0.5]], "relaxed_in": "r²SCAN", "starting_structure": "a calculated one from the Alexandria database"}, "ground_state": {"method": "r²SCAN", "program": "our DFT code", "energy_above_hull_meV_per_atom": 45, "magnetic_order": "ferromagnetic", "kind_of_order_is_decided_in_this_method": false}, "notes_on_the_results": {"notes": ["The remaining notes are on the crystal's structure and ground state.", "The crystal lies 45 meV per atom above another structure of this formula, one from Alexandria in space group P4/mmm.", "The magnetic order is undecided, since the lowest states are too close to rank with confidence."]}, "run_times": {"this_property": ["Our DFT code, r²SCAN single point with Bader charges (4 atoms, 4,608 k-points, spin-polarised): 27 s on 16 vCPUs (AMD EPYC)."]}}